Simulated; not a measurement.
{"formula": "SrGeP", "space_group": "P4/nmm", "property": "plasma frequency and Fermi velocity", "method": {"name": "r²SCAN+rVV10", "program": "The DFT code and BoltzTraP2 26.3.1", "known_error": "In our tests on 28 metals, its plasma frequencies missed the measured ones by 13% in the median and were mostly too high, most of all in the magnets Fe and FeSn, at 1.7 and 2.6 times the measured."}, "notes": ["BoltzTraP2 interpolated the bands from 135 irreducible k-points. The sums over the Fermi surface are at 300 K, without spin–orbit coupling. The plasma frequency is Drude's, unscreened. All electrons are taken to have one mean free path λ, which isn't calculated. Correlations that make electrons heavier are left out."], "structure": {"origin_choice": 2, "cell": {"a": 4.293, "c": 8.438}, "sites": [["Sr", "2c", 0.25, 0.25, 0.1846], ["Ge", "2c", 0.25, 0.25, 0.5548], ["P", "2c", 0.25, 0.25, 0.8198]], "relaxed_in": "r²SCAN+rVV10", "starting_structure": "a calculated one from the Alexandria database"}, "values": {"plasma_frequency_eV": 4.15, "rms_fermi_velocity_1e5_m_per_s": 7.52, "resistivity_times_mean_free_path_1e-16_ohm_m2": 24.1, "lowest_plasma_frequency_eV": 2.58, "highest_plasma_frequency_eV": 4.74, "resistivity_times_mean_free_path_along_best_axis_1e-16_ohm_m2": 19.7, "resistivity_times_mean_free_path_along_worst_axis_1e-16_ohm_m2": 42.7}, "ground_state": {"method": "r²SCAN+rVV10", "program": "dft", "energy_above_hull_meV_per_atom": 99, "magnetic_order": "none"}, "notes_on_the_results": {"notes": ["The plasma frequency is 4.74 eV in the ab plane and 2.58 along c, with a root mean square of 4.15. On their own k-mesh, these sums have 0.30 states per eV and atom at the Fermi level.", "The resistivity times λ is 19.7 × 10⁻¹⁶ Ω m² in the ab plane and 42.7 along c, with a harmonic mean of 24.1."]}, "run_times": {"this_property": ["r²SCAN+rVV10 single point with band energies (6 atoms, 294 k-points, bands at 60 k-points): 10 s on 4 vCPUs (Intel Xeon).", "r²SCAN+rVV10 single point with band energies, 2 runs (6 atoms, 294 k-points): 7 s (bands at 135 k-points) and 7 s (bands at 320 k-points) on 16 vCPUs (AMD EPYC).", "BoltzTraP2, band interpolation and Boltzmann transport, 2 runs (6 atoms, 2 bands): 6 s (135 irreducible k-points) and 7 s (60 irreducible k-points) on 4 vCPUs (AMD EPYC).", "Together these used 5.3 vCPU-minutes."]}}